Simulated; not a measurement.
{"material": "amorphous Si₆₀La₂₄B₁₆ oxynitride with 45% N", "nominal_atomic_percent": {"B": 6.48, "La": 9.72, "N": 26.78, "O": 32.73, "Si": 24.3}, "how_its_cells_were_made": "The learned potential PET-MAD-S 1.6 cooled 6 melts of about 101 atoms (starting temperature 4000 to 4400 K) at 110 to 120 K/ps, with its pressure corrected to DFT's, to 45% of their starting temperature, and then to 300 K in a few ps. VASP, in r²SCAN+rVV10 without spin, then relaxed each glass's atoms and volume at 0 K. Springs kept the hot anions from pairing. So fast a quench leaves more disorder than a real glass has, and the composition may really crystallise or unmix.", "caution": "Some of these results are doubtful; see the notes after them.", "cell": "Number 5 of 6. One cell's values scatter about the glass's.", "atoms_in_the_cell": {"B": 6, "La": 9, "N": 27, "O": 32, "Si": 25}, "structure": {"method": "A learned potential's quench, last relaxed in r²SCAN+rVV10 by our DFT code.", "cubic_cell_side_angstrom": 10.841, "positions_angstrom": {"B": [[6.17, 9.49, 3.02], [10.23, 8.88, 3.27], [0.78, 7.13, 8.97], [0.39, 1.01, 6.37], [5.12, 7.61, 10.05], [9.56, 3.09, 6.36]], "La": [[2.69, 9.23, 8.31], [10.1, 8.53, 0.14], [1.26, 4.99, 6.92], [5.9, 3.17, 7.12], [8.22, 0.73, 2.08], [8.52, 5.15, 9.11], [9.69, 8.45, 6.5], [3.48, 5.95, 1.0], [6.59, 4.13, 2.9]], "N": [[5.72, 8.98, 4.27], [4.52, 7.48, 8.87], [5.95, 10.83, 8.84], [10.84, 5.21, 1.55], [8.09, 7.34, 4.93], [1.89, 2.06, 10.57], [10.03, 9.88, 2.24], [0.04, 2.32, 5.91], [4.4, 2.66, 9.6], [9.88, 7.49, 2.78], [1.89, 7.33, 2.25], [0.94, 7.32, 7.56], [2.21, 4.74, 10.34], [2.72, 8.92, 4.59], [6.27, 1.45, 0.03], [5.46, 7.54, 0.49], [8.27, 2.65, 6.03], [0.04, 9.07, 4.53], [10.73, 6.1, 9.59], [7.24, 9.06, 6.83], [4.47, 9.74, 6.75], [2.4, 2.58, 4.42], [5.49, 7.09, 6.08], [1.69, 0.36, 6.0], [10.64, 2.94, 3.18], [4.09, 0.42, 4.54], [3.62, 10.75, 10.3]], "O": [[3.62, 6.36, 4.22], [5.8, 10.78, 2.58], [2.95, 4.2, 2.27], [1.0, 0.51, 3.54], [9.74, 9.42, 8.79], [7.05, 3.43, 9.37], [8.12, 7.26, 0.1], [9.81, 4.22, 7.13], [6.39, 5.57, 8.12], [8.98, 5.09, 3.52], [7.19, 6.49, 2.44], [1.02, 6.3, 4.32], [10.3, 0.19, 6.98], [6.54, 0.74, 6.34], [2.03, 3.3, 8.13], [5.46, 4.54, 4.95], [3.98, 2.11, 6.66], [1.37, 8.02, 9.89], [5.65, 4.26, 0.73], [10.47, 3.55, 10.35], [2.92, 1.39, 1.94], [8.34, 0.98, 8.68], [10.5, 1.33, 1.09], [10.77, 0.98, 9.37], [3.95, 5.46, 6.92], [7.1, 8.95, 2.14], [1.48, 10.42, 0.98], [4.75, 2.51, 2.97], [6.68, 1.82, 4.07], [8.19, 10.4, 10.84], [8.48, 3.35, 1.7], [8.55, 0.19, 4.44]], "Si": [[6.72, 8.12, 5.51], [9.78, 4.07, 2.41], [3.09, 1.42, 5.55], [7.74, 1.24, 5.31], [0.47, 6.47, 2.67], [4.87, 0.9, 9.85], [9.71, 0.15, 8.51], [6.99, 7.58, 1.19], [2.33, 7.34, 3.9], [4.28, 9.61, 5.08], [8.54, 6.68, 3.49], [2.69, 3.24, 9.6], [0.38, 0.16, 2.02], [0.55, 4.96, 10.69], [4.62, 5.83, 5.39], [5.26, 1.1, 3.6], [2.59, 0.71, 0.49], [0.71, 2.34, 4.32], [6.06, 10.21, 7.22], [7.29, 0.44, 9.83], [5.17, 6.5, 7.65], [5.88, 3.11, 10.46], [0.23, 2.04, 10.54], [3.12, 2.75, 2.83], [1.38, 10.05, 4.68]]}}, "density": {"method": "The volume that VASP's r²SCAN+rVV10 gave after the learned potential's quench.", "known_error": "It was 4% from the measured density (root mean square) in 45 oxide glasses and dense films.", "g_per_cm3": 3.79}, "thermal_conductivity": {"method": "Calculated by the harmonic theory of Allen and Feldman, in r²SCAN+rVV10 without spin, by our plane-wave PAW DFT code. That relaxed the cell's atoms again at its volume, to 0.003 eV/Å, and found its force constants by perturbation theory, at 500 eV and Γ. They were interpolated to 4×4×4 wavevectors, with the long-ranged forces of the Born charges. A mode's diffusivity sums its couplings to the others by the heat flux, and we gave that sum's delta function a Gaussian's standard deviation of 1.5 meV, which is four spacings of the lower half of the modes. The modes have Bose–Einstein statistics, and the structure is frozen at every temperature. Anharmonicity, the long free paths of sound waves, any electrons' heat and a film's interfaces are left out.", "known_error": "It usually reads low, and it failed its check on films. For about 55 bulk oxide glasses at room temperature, it gave a median 0.8 of the measured value, and 0.65 to 1.1 for eight in ten. About a quarter of those were measured as diffusivities, which we multiplied by our own heat capacities. For 19 oxide and nitride films the median was 0.8 too, but that range was 0.5 to 1.6, and it predicted the changes between one laboratory's films no better than assuming none. In–Zn and In–Ga–Zn oxides read 0.45 to 0.75, and no oxide of Hf or Zr could be checked. Other temperatures are nearly unchecked, and the cold values can be much lower still, as Si₃N₄'s was at 100 K.", "at_300_k_w_per_m_k": 0.729, "along_x_y_and_z_at_300_k_w_per_m_k": [0.807, 0.637, 0.744], "by_temperature_w_per_m_k": {"100 K": 0.344, "150 K": 0.486, "200 K": 0.591, "250 K": 0.669, "300 K": 0.729, "400 K": 0.813, "500 K": 0.865, "600 K": 0.898}}, "dielectric_response": {"method": "Perturbation theory in r²SCAN+rVV10 by our DFT code, on a shifted 2×2×2 mesh, with the ions' part from the harmonic modes at Γ. One soft mode can dominate that part in a cell.", "known_error": "These weren't themselves checked against measurements. In 356 oxide cells both constants were a median 2% above those of a method in VASP, whose static constant erred by about 25% against measured oxides. That one was 1.6 to 1.8 times too high for five of nine films with much La or Zr, and only 0.4 to 0.6 of the four highest measured constants, those of Nb₂O₅, SrTa₂O₆, LaLuO₃ and a bismuth borate.", "electronic_dielectric_constant": 3.6, "static_dielectric_constant": 12.6, "mean_born_charges_e": {"B": 2.0, "La": 4.08, "N": -2.37, "O": -2.04, "Si": 3.22}}, "notes_on_the_results": {"caution": ["In this cell, as last relaxed in r²SCAN+rVV10 by our DFT code, boron has only two neighbours within 2 Å at 1 of 6 sites. The learned potential's fast quench often leaves such atoms, which a real glass needn't have. In r²SCAN+rVV10, cells with them typically have a harmonic mode at 1,800 to 2,100 cm⁻¹, which cells without them lack."]}, "run_times": ["r²SCAN+rVV10 relaxation, perturbation theory with a field and Allen–Feldman sums in our DFT code (99 atoms): 529 s on 16 vCPUs (AMD EPYC)."]}